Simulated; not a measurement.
{"formula": "NaCu2ThCl8", "space_group": "P-1", "property": "magnetic ground state among collinear orders", "method": {"name": "r²SCAN+rVV10", "program": "dft", "known_error": "On insulators without a U in our tests, it told rightly whether a magnet has a net moment or is an antiferromagnet in 124 of 135, missed measured ordered moments by 0.4 μB on average, and gave an order to 9 of 22 that really have none. Its competing phases and elements may have used any of our builds. Put on one zero, their energies agreed within 0.13 meV per atom in nine of ten, but about one magnetic run in fifty ended in another state."}, "notes": ["The moments are spins alone, and a site's is that within a sphere whose radius is about 0.4 of its atom's shortest bond.", "A label such as Cl4 counts that element's sites, in the structure's order.", "The values with spin–orbit coupling rest on a further run, with no atom moved and the spins started along c. All the others leave it out.", "r²SCAN binds monovalent Cu in halides too weakly against divalent Cu and the metal, by 0.3 to 0.5 eV for each Cu atom in our tests against measurement. So it makes the real CuCl, CuBr and CuI unstable, and halides with less Cu too stable.", "Without a U, the gap in r²SCAN+rVV10 of a compound with moments on an open d shell can be several times too narrow."], "caution": "Some of these results are doubtful; see the notes after them.", "structure": {"cell": {"a": 6.599, "b": 6.146, "c": 8.323, "alpha": 89.53, "beta": 108.03, "gamma": 106.42}, "sites": [["Na", "1a", 0, 0, 0], ["Cu", "2i", 0.3681, 0.5648, 0.8375], ["Th", "1b", 0, 0, 0.5], ["Cl", "2i", 0.2369, 0.9161, 0.3164], ["Cl", "2i", 0.2595, 0.9066, 0.8059], ["Cl", "2i", 0.263, 0.4369, 0.5598], ["Cl", "2i", 0.2735, 0.4458, 0.066]], "relaxed_in": "r²SCAN+rVV10", "starting_structure": "a calculated one from the Alexandria database"}, "values": {"magnetic_order": "antiferromagnetic", "kind_of_order_is_decided_in_this_method": false, "net_moment_μB_per_formula_unit": 0.0, "site_moments_μB": {"Cu": [0.35, -0.35], "Cl4": [0.08, -0.08]}, "with_spin_orbit": {"sizes_of_spin_moments_μB": {"Cu": 0.35}}, "without_it_on_the_same_k_points": {"sizes_of_spin_moments_μB": {"Cu": 0.35}}, "list_of_orders": [{"order": "the ground state's order (spins opposed in none of the Cu–Cu pairs at 2.97 Å, all at 5.57 Å, none at 6.06 Å and all at 6.12 Å)", "energy_meV_per_magnetic_atom": -0.4}, {"order": "spins opposed in none of the Cu–Cu pairs at 2.97 Å, all at 5.57 Å, all at 6.06 Å and all at 6.12 Å", "energy_meV_per_magnetic_atom": -0.3}, {"order": "spins opposed in none of the Cu–Cu pairs at 2.97 Å, all at 5.57 Å, all at 6.06 Å and none at 6.12 Å", "energy_meV_per_magnetic_atom": -0.2}, {"order": "spins opposed in none of the Cu–Cu pairs at 2.97 Å, all at 5.57 Å, none at 6.06 Å and none at 6.12 Å", "energy_meV_per_magnetic_atom": -0.2}, {"order": "parallel spins", "energy_meV_per_magnetic_atom": 0}, {"order": "spins opposed in all of the Cu–Cu pairs at 2.97 Å, all at 5.57 Å, none at 6.06 Å and none at 6.12 Å", "energy_meV_per_magnetic_atom": 77}]}, "ground_state": {"method": "r²SCAN+rVV10", "program": "dft", "energy_above_hull_meV_per_atom": 62}, "notes_on_the_results": {"notes": ["By their coarse meshes of k-points, the list's energies can be several meV off.", "The crystal's relaxation moved far from the starting structure.", "The magnetic order is undecided, since the lowest states are too close to rank with confidence. One of them has a net moment of 1.0 μB per formula unit, and the values are for another. Spins are parallel out to 2.97 Å, and opposed in all of the Cu–Cu pairs at 5.57 Å and in none at 6.06 Å. The spins form alternating (−1 1 1) layers, 4.6 Å apart.", "This is the lowest state found from 23 collinear starts. The list's distances and energies, per Cu, are from rougher runs with fewer k-points, on the structure relaxed from parallel spins. With the full k-points, and relaxed only where that promised a gain, this state lies 0.4 meV per Cu below parallel spins. Relaxing this order promised next to no gain, so its structure is the one to which the parallel start relaxed. The gap depends on the order: in r²SCAN+rVV10 and on the same k-points, another state, with a net moment of 1.0 μB per formula unit, has a gap that is 0.21 eV narrower. The list leaves out further states, from −0.2 up. In the list, the state at +77 is a metal."]}}